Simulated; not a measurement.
{"formula": "HfGe", "space_group": "Pnma", "property": "band gap", "method": {"name": "HSE06, without phonons or spin–orbit coupling, but for the values that name the coupling", "program": "dft", "known_error": "In our tests HSE06 closed several narrow gaps, of up to 0.3 eV, and an optical one of 0.75 eV. A zero can also be false where the real crystal has a lower symmetry."}, "values": {"band_gap_eV": 0.0, "band_gap_with_spin_orbit_eV": 0.0}, "measured": ["Measured: band gap 0 eV (metallic, no gap)."], "structure": {"cell": {"a": 6.962, "b": 3.914, "c": 5.33}, "sites": [["Hf", "4c", 0.1776, 0.25, 0.1346], ["Ge", "4c", 0.0484, 0.25, 0.6567]], "relaxed_in": "r²SCAN", "starting_structure": "a calculated one, made by putting other elements into a structure from the Materials Project or the Crystallography Open Database and relaxing it with the learned potential PET-OMat"}, "ground_state": {"method": "r²SCAN", "program": "dft", "energy_above_hull_meV_per_atom": 2, "band_gap_eV": 0.0, "band_gap_with_spin_orbit_eV": 0.0, "magnetic_order": "none"}, "notes_on_the_results": {"notes": ["The valence and conduction bands overlap, by at least 0.63 eV.", "When HSE06 is made self-consistent with spin–orbit coupling, any gap is still under 0.05 eV."]}, "run_times": {"this_property": ["HSE06 single point with band energies (8 atoms, 108 k-points, bands at 14 k-points): 5.5 min on 16 vCPUs (AMD EPYC).", "HSE06+SOC single point with band energies (8 atoms, 108 k-points, bands at 2 k-points): 4.9 min on 32 vCPUs (AMD EPYC).", "Together these used 4.1 vCPU-hours."]}}